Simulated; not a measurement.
{"formula": "NaLiPuBr6", "space_group": "P-31c", "property": "relaxed structure and formation energy", "method": {"name": "r²SCAN+U (U = 1 eV on Pu)", "program": "dft", "known_error": "On 18 oxides and halides of Np and Pu in our tests, each left out of the fit of its elements' energies, it missed measured formation enthalpies by 0.04 eV per atom on average, but, partly against estimated enthalpies, it put some halides 0.05 to 0.27 too low."}, "notes": ["A learned potential took the relaxation's first steps, and DFT finished it. No distortion of lower symmetry was looked for, except any that an order of spins or orbitals brings, so the crystal may be unstable against one.", "The values with spin–orbit coupling rest on a further run, with no atom moved and the spins started along c. All the others leave it out.", "The hull is built from a list of measured and predicted phases of these elements, in the same method. Most of those were relaxed by a learned potential and then loosely by DFT, which in a few left the potential's cell as it was.", "The energies of the metals with a U, and of O₂, F₂ and Cl₂, each have a shift that is fitted to measured formation enthalpies.", "The density takes Pu's mass number as 244.", "The formation energy is relative to bcc Na, bcc Li, Pu's fitted energy and solid Br₂.", "Our list of phases has no other structure of this formula, so none was compared.", "The moments on plutonium are the spins alone, without the orbital moment, which opposes the spin and is usually as large or larger. The real moments on plutonium, and their order, may be quite different, or they may vanish.", "Plutonium has no stable isotope, so this crystal is radioactive.", "The formation energy isn't corrected for spin–orbit coupling.", "In our tests on NpO₂ and PuO₂, the gap in r²SCAN+U was 0.9 to 1.4 eV too narrow (against the measured gaps in McCleskey et al., J. Appl. Phys. 113, 013515, 2013).", "r²SCAN+U can choose the wrong magnetic order, or give one to a crystal that really has none."], "caution": "Some of these results are doubtful; see the notes after them.", "values": {"formation_energy_eV_per_atom": -1.675, "energy_above_hull_meV_per_atom": 5, "band_gap_eV": 1.14, "gap_is_direct": false, "least_direct_gap_eV": 1.18, "density_g_per_cm3": 4.49, "volume_Å3_per_atom": 30.95, "magnetic_order": "ferromagnetic", "kind_of_order_is_decided_in_this_method": false, "net_moment_μB_per_formula_unit": 4.0, "band_gap_with_spin_orbit_eV": 1.11, "dimensions_of_bonding": 3, "is_polar": false, "nearest_neighbours_Å": {"Li–Br": 2.75, "Pu–Br": 2.77, "Na–Br": 3.0}, "neighbours": {"Na": "6 Br at 3.00 Å [NaBr₆ octahedron]", "Li": "6 Br at 2.75 Å [LiBr₆ octahedron, angles 86 to 92°]", "Pu": "6 Br at 2.77 Å [PuBr₆ octahedron, angles 85 to 92°]", "Br": "1 Li at 2.75 Å, 1 Pu at 2.77 Å and 1 Na at 3.00 Å"}, "lowest_mixture_of_other_formulas": [{"formula": "Li2PuBr6", "space_group": "C2/m", "share_of_atoms": 0.5, "formation_energy_eV_per_atom": -1.666, "structure_is_by_analogy": true}, {"formula": "Na2PuBr6", "space_group": "Pnnm", "share_of_atoms": 0.5, "formation_energy_eV_per_atom": -1.694, "structure_is_from": "Alexandria"}], "energy_above_that_mixture_meV_per_atom": 5}, "structure": {"cell": {"a": 7.016, "c": 13.07}, "sites": [["Na", "2b", 0, 0, 0], ["Li", "2c", "1/3", "2/3", 0.25], ["Pu", "2d", "2/3", "1/3", 0.25], ["Br", "12i", -0.0016, 0.3506, 0.6306]], "relaxed_in": "r²SCAN+U (U = 1 eV on Pu)", "before_relaxation": {"source": "a calculated one from the Alexandria database", "space_group": "P-31c", "cell": {"a": 7.053, "c": 13.386}, "sites": [["Na", "2b", 0, 0, 0], ["Li", "2c", "1/3", "2/3", 0.25], ["Pu", "2d", "2/3", "1/3", 0.25], ["Br", "12i", 0.001, 0.3543, 0.632]]}}, "notes_on_the_results": {"notes": ["The lowest orders that were compared lie within 1 meV per magnetic atom of each other, so in this method the crystal would order only below about 10 K, if at all, unless other pairs of spins couple more strongly.", "Through its 6 Br, Na shares corners with 6 Li and 6 Pu. Through its 6 Br, Li shares edges with 3 Pu, and corners with 6 Na. Through its 6 Br, Pu shares edges with 3 Li, and corners with 6 Na.", "The magnetic order is undecided, since the lowest states are too close to rank with confidence.", "The gap depends on the order: in r²SCAN+U and on the same k-points, another state, with opposed spins and no net moment, has a gap that is 0.06 eV wider.", "An order of the f orbitals strains the crystal by up to 1.2% and shifts atoms by up to 0.05 Å, which is averaged out in the structure that is given.", "Occupations of the f shells' natural orbitals, out of 1 for each spin, with U = 1 eV on Pu: Pu, majority 0.99 × 4, 0.23, 0.22, 0.10 and minority 0.11 × 2, 0.09, 0.03 × 3, 0.00. These 5f orbitals are found without spin–orbit coupling, which would mix them, so the real states are combinations of them.", "The electrons with a U may settle in several states, and this is the lowest that a search found in this cell. The orbitals with a U have less symmetry than the starting structure, and the atoms were free to follow. An order of f orbitals can distort a crystal far more here than it really does.", "The band gap is indirect, from Γ to L. Both edges of the gap belong to the majority spin. The least direct gap within one spin lies at Γ."]}, "run_times": {"relaxation_and_ground_state": ["The learned potential PET-OMat, first guess at the structure, which DFT may not use (18 atoms): 9 s on 4 vCPUs (AMD EPYC).", "r²SCAN+U single point, 10 runs (18 atoms, spin-polarised): from 55 s (12 k-points, light settings) to 2.6 min (32 k-points) on 4 vCPUs (Intel Xeon), summing to 16 min.", "r²SCAN+U single point, 7 runs (36 atoms, spin-polarised, light settings): from 26 s (8 k-points) to 53 s (12 k-points) on 16 vCPUs (Intel Xeon), summing to 4.5 min.", "r²SCAN+U search for the lowest filling of the orbitals, 3 runs (18 atoms, spin-polarised, light settings): from 46 s (9 k-points) to 8.8 min (12 k-points) on 4 vCPUs (Intel Xeon), summing to 17 min.", "r²SCAN+U relaxation, 5 runs (18 atoms, spin-polarised): from 1.8 min (16 k-points, 5 steps) to 5.8 min (16 k-points, 9 steps) on 16 vCPUs (Intel Xeon), summing to 17 min.", "r²SCAN+U single point with band energies, 3 runs (18 atoms, spin-polarised): from 21 s (12 k-points, bands at 12 k-points) to 1.8 min (75 k-points, bands at 57 k-points) on 16 vCPUs, summing to 3.6 min.", "r²SCAN+U+SOC single point with band energies (18 atoms, 12 k-points, bands at 12 k-points): 3.5 min on 16 vCPUs (Intel Xeon).", "Together these used 9.8 vCPU-hours."]}}